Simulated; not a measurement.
{"formula": "Ag2Ti4O9", "space_group": "C2/m", "property": "point defect", "of": {"defect": "Co on Ti's site", "site": ["Ti", "4i", 0.3017, 0, 0.6086]}, "method": {"name": "r²SCAN supercell at one k-point, searched from several starting structures in PBEsol, relaxed in VASP, given its energies by single points in our DFT code, corrected for its size, and set against HSE06's band edges", "program": "VASP 6.6.1 for the supercells' structures, with our DFT code for their energies, our DFT code for the band edges and the permittivity, our DFT code for the search for higher spins, and pydefect 0.10.1 for the correction", "known_error": "Twenty-nine levels of Ti to Cu, nearly all in tetrahedral semiconductors, were 0.2 eV from measured ones on average, but both in gaps of over 3.5 eV were 0.8 too high; formation energies were 0.5 eV off for Schottky and Frenkel pairs, nearly all in halides, and a like calculation of neutral oxygen vacancies was 0.8 eV off. All those tests but the oxygen vacancies' had VASP's energies for the supercells, and not our DFT code's. For those energies the cells weren't relaxed again in our DFT code, which would usually change the energies only slightly."}, "notes": ["Where Co has a partly filled d or f shell, its levels are less sure, since r²SCAN misplaces such a shell.", "Only the nearest neighbours are listed, so longer bonds may be left out. In such a compound of Ti, HSE06's gap may be too wide as well as too narrow, and the levels' depths err with it. The edges' error also passes into the formation energies of charged states, and of those with a shallow or localised carrier.", "The remaining notes are on the crystal's structure and ground state.", "r²SCAN puts Cu's and Ag's filled d levels too high, so such a compound's gap is typically 0.8 to 1.5 eV too narrow, and can close."], "caution": "Some of these results are doubtful; see the notes after them.", "structure": {"cell": {"a": 17.57, "b": 3.721, "c": 12.132, "beta": 110.14}, "sites": [["Ag", "4i", 0.0187, 0, 0.3801], ["Ag", "4i", 0.0597, 0, 0.1585], ["Ti", "4i", 0.2564, 0, 0.8363], ["Ti", "4i", 0.3017, 0, 0.6086], ["Ti", "4i", 0.3454, 0, 0.3821], ["Ti", "4i", 0.3853, 0, 0.1445], ["O", "4i", 0.1439, 0, 0.8436], ["O", "4i", 0.1873, 0, 0.6332], ["O", "4i", 0.229, 0, 0.4209], ["O", "4i", 0.2709, 0, 0.2057], ["O", "4i", 0.3188, 0, 0.9817], ["O", "4i", 0.3437, 0, 0.7665], ["O", "4i", 0.3881, 0, 0.5509], ["O", "4i", 0.4306, 0, 0.3354], ["O", "4i", 0.4813, 0, 0.1366]], "relaxed_in": "r²SCAN", "starting_structure": "a calculated one from the Materials Cloud three-dimensional crystals database, as copied in the data set Massive Atomic Diversity"}, "values": {"host_band_gap_eV": 3.17, "stable_charges": null, "transition_levels": [{"charges": "0/-1", "above_valence_band_eV": null, "below_conduction_band_eV": null}, {"charges": "-1/-2", "above_valence_band_eV": 1.59, "below_conduction_band_eV": 1.59}], "formation_energy_with_fermi_level_at_valence_band_top_eV": {"0": null, "-1": 1.87, "-2": 3.46}, "formation_energy_with_fermi_level_in_mid_gap_eV": 0.28, "growth_for_these_energies": {"chemical_potentials_from_elements_at_0_K_eV": {"Co": -3.31, "Ti": -9.37}, "in_equilibrium_with": ["the phases into which the crystal would decompose, in its place", "solid TiO₂ from the Materials Project", "solid Ag₃O from the Materials Project", "solid AgCoO₂ from the Materials Project"]}, "unpaired_electrons": {"0": 1, "-1": 0, "-2": 3}}, "ground_state": {"method": "r²SCAN", "program": "our DFT code", "energy_above_hull_meV_per_atom": 20, "magnetic_order": "none"}, "notes_on_the_results": {"notes": ["Charges from +1 to −3 were calculated, in a supercell of 90 atoms whose images lie 10.4 Å apart. There, at one mean-value k-point, away from Γ, VASP relaxed 25 defect structures with PBEsol, and then, with r²SCAN, the best at each charge that the defect held. A relaxation stops, often at its first step in the second functional, once it is predicted to gain under 4 meV more in the first or 8 meV in the second, and that gain is counted. One that runs out of steps may have up to 50 meV left. The size correction (after Kumagai and Oba) uses a static permittivity of 14 to 24 by axis. Of three sites it is on the one that is lowest at a charge of −1, by 0.07 and 0.93 eV in PBEsol. Its other charges were started only there, and on another site its levels may differ. Of the four sites that Ti has, only three were calculated.", "Aligned by the mean electrostatic potential, HSE06's valence-band top lies 0.68 eV below r²SCAN's, and its conduction-band bottom 0.56 eV above r²SCAN's, whose gap is 1.93 eV with the supercell's settings. Unless it is said below, a deep level stays put while those edges move, so its depth changes by that edge's shift.", "The formation energies and levels are from single points in our DFT code with r²SCAN, at the same k-point, on the structures that VASP relaxed: the perfect cell's and the defect's at charges of +1, 0, −1, −2 and −3, and also as the trapped hole distorts it. The elements' energies are our DFT code's too, as the chemical potentials are. The structures, the spins, the orbitals that decide which states count and the relaxation that follows a capture are VASP's. So are r²SCAN's own gap and band edges above.", "At a charge of −1, it has 6 O at 1.87 to 1.97 Å, where Ti had 6 O at 1.80 to 2.19 Å. At a charge of −2, with three unpaired electrons and 89% of the atoms' spin on one Co, it has 6 O at 1.95 to 2.26 Å, where Ti had 6 O at 1.80 to 2.19 Å. At a charge of 0, with one unpaired electron and 79% of the atoms' spin on one Co, two O and two Ag, it has 6 O at 1.84 to 1.97 Å, where Ti had 6 O at 1.80 to 2.19 Å. At a charge of +1, it has 6 O at 1.84 to 1.98 Å, where Ti had 6 O at 1.80 to 2.19 Å.", "By these energies the crystal can't form from O₂ at 1000 K and 1 bar (−1.10 eV for O), so, of the growths that its competing phases allow, the one that needs the least of that gas is taken, whether or not it is the best. These energies put the crystal 20 meV per atom above its competing phases of other formulas, which is within the functional's error, so it is taken as level with them, which narrows the chemical potentials' range or fixes them.", "Where a closed shell's last filled and first empty orbitals lay close in energy and were at least partly localised, our DFT code relaxed it in r²SCAN both without spin and as a triplet. For the charge of +1, where they lay 0.03 eV apart, the triplet puts a hole into the valence band, and so isn't counted as a state of the defect; its total energy is 0.12 eV lower than the closed shell's. With the true, wider gap the defect might hold such a triplet, so the spin at +1 is unsure in r²SCAN. No state with opposed spins and no net moment was sought.", "The following capture's numbers are only for information, and aren't settled, since the energy of one of its two charges isn't. At a charge of 0 the defect can capture an electron from the conduction-band bottom, which frees 2.31 eV. The atoms then move, by 2.1 amu^½ Å in mass-weighted distance, and give 0.47 eV to phonons, so the emission peaks at 1.84 eV. Of that relaxation, 0.22 eV is the correction for the cell's size, mostly for the ions' polarisation beyond it. The motion and its forces are only those within the cell. By the forces that set off that motion, the phonons' mean energy is 67 meV. That makes the band 0.42 eV wide at half its height in the cold, and 0.45 eV at 300 K. The classical barrier to capture and the Huang–Rhys factor are too sensitive to the small forces that were left on the initial structure to be given. Any error in HSE06's gap passes into these energies. Stiff modes rule the phonons' mean energy, so a Huang–Rhys factor made from it would be a lower bound. This isn't the light of a transition within Co's own d or f shells, which wasn't calculated. The electron is taken from its band's edge, though by this method it first traps itself in this crystal, by 0.26 eV, which would lower the zero-phonon line by as much. In our tests in GaN, this method's emission peaks were 0.15 to 0.9 eV too low.", "This method gives each carrier all of its band edge's move from r²SCAN to HSE06, or none of it, though a carrier may really take a part. Carriers that several atoms near the defect share are given none, which may leave the calculated state too low at a charge of +1 and 0. Carriers in a wide orbital are given all of it, which raises the calculated state by 0.6 eV at a charge of −3, and may be too much. So the energy at a charge of +1, 0 or −3 turns on that, and isn't settled. That leaves the list of stable charges and the levels (+1/0) and (0/−1) unsettled.", "At a charge of +1, but for the move of the valence-band top to HSE06's, holes are bound hardly more deeply than in the perfect crystal, if at all, and may lie on the host. So that charge isn't counted. Whether a charge more positive than 0 is stable isn't known, since that turns on an energy that this method can't give.", "These numbers aren't settled, and are only for information. The charges that came out stable are +1, 0, −1 and −2. With the Fermi level at the valence-band top, the formation energy came out at 0.57 eV at a charge of +1, 1.01 eV at 0 and 7.11 eV at −3. Counted from the valence-band top, the runs put the level (+1/0) at 0.44 eV and the level (0/−1) at 0.86 eV.", "With the Fermi level less than 1.44 eV below the conduction-band bottom its energy is below zero, so it would form until it had pushed the Fermi level back."]}, "run_times": {"this_property": ["Our DFT code, r²SCAN single point, 8 runs: from 19 s (30 atoms, 36 k-points) to 7.1 min (90 atoms, 1 k-point, spin-polarised) on 4 vCPUs (Intel Xeon), summing to 28 min.", "Our DFT code, HSE06 single point with band energies (30 atoms, 36 k-points, bands at 2 k-points): 6.9 min on 16 vCPUs (Intel Xeon).", "Our DFT code, r²SCAN single point with band energies (30 atoms, 60 k-points, bands at 4 k-points): 11 s on 16 vCPUs (Intel Xeon).", "Our DFT code, r²SCAN single point with band energies (30 atoms, 60 k-points, bands at 13 k-points): 1.8 min on 4 vCPUs (Intel Xeon).", "Our DFT code, r²SCAN DFPT Γ-point phonons, permittivity and Born charges with their ground state (30 atoms, 60 k-points, 80-point k-mesh for the field's response in a reduced basis): 2.3 h on 16 vCPUs (AMD EPYC).", "pydefect, finite-size charge corrections, 43 runs: 2 to 4 s each on 4 vCPUs, summing to 1.7 min.", "Our DFT code, r²SCAN relaxation of a supercell's atoms, to compare its spins, 2 runs (90 atoms, 1 k-point): 2.4 min (3 steps) and 12 min (spin-polarised, 5 steps) on 4 vCPUs (Intel Xeon).", "Its runs, timed or not, include those on the perfect crystal, and any on an element, but not those behind its hull of competing phases."]}}